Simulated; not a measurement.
{"material": "amorphous TiO₂", "defect": "interstitial Na", "method": "These results are calculated by density functional theory, in the hybrid HSE06 unless a key names another functional. The film is modelled by 6 periodic cells, with no surface, which were chosen from 8 for a low energy and a wide gap. First the learned potential PET-MAD-S 1.6 quenched them from the melt at about 50 K/ps, with springs to keep hot anions from pairing. r²SCAN then aged each by keeping whichever of over 100 local disturbances lowered it, and r²SCAN+rVV10 relaxed it to zero stress. Plain r²SCAN then relaxed its atoms once more. Each site is a random hollow of a cell. The film only relaxes about the defect, and isn't melted or annealed with it, so an impurity that was there during growth may be bonded otherwise. The search can move the defect by a bond or more, and to another place at each charge. Our plane-wave PAW DFT code relaxed each charge at fixed volume and spin, first in r²SCAN (500 eV) from distorted starts and from the neighbouring charges' structures, and then in HSE06 (450 eV) from the best of those, at Γ. Spin–orbit coupling and zero-point motion are left out. Charged cells have Kumagai and Oba's correction, and vertical levels that of Gake et al., both in our own code, with the film's dielectric constants from perturbation theory in r²SCAN, at Γ in one to three of its cells.", "known_error": "In our tests, mostly on vacancies, H and main-group guests in oxides and nitrides, a site's thermodynamic level in HSE06 moved by 0.05 eV in VASP at the same structures (root mean square), by 0.2 in a cell four times as large, and by 0.2 with 60% more starts, which moved a mean of six sites by 0.1. Most hardly moved, and a few by 1 eV or more. Those starts moved HSE06's vertical levels by 0.4 eV, and formation energies in both HSE06 and r²SCAN by 0.2, apart from two sites in Si₃N₄. Where we compared them, HSE06's gaps of such cells lay from about 1.5 eV under measured ones (SiO₂ and AlN) to about 1 over (Nb₂O₅), so whether a level near an edge is in a real film's gap isn't settled.", "check_against_measurements": "In HSE06, eleven vertical levels in amorphous oxides were 0.9 eV from measured absorption, photoemission and detrapping energies (root mean square), which misses our bar of 0.6, though an absorption also has the attraction that these leave out. The error in a change was 1.2 eV, against 2.1 for predicting none. HSE06's thermodynamic levels in two silicate glasses failed against redox potentials in melts: under 80% of pairs were in order, and changes were worse than predicting none. A melt compensates each charge and these cells don't, and the errors follow the defect's charge, by about 1 eV for each unit.", "definitions": "A level is the Fermi level at which two relaxed charges are equal in energy, whatever barrier lies between them. A vertical level keeps the atoms of its first charge, and has no attraction between electron and hole. Each method's edges are its own highest filled and lowest empty levels of the same cell with nothing added. They can be tail states, and they and the film's own traps can lie on the miscoordinated atoms that a fast quench leaves. U is the level at which a charge gains an electron less that at which it loses one. It is given only at sites where every carrier is on or beside the defect, and the spin on the Na changes in both steps with no bond between anions made or broken, so its mean needn't be the difference of the mean levels. A carrier counts as spread if under about half of it lies in a sphere of 15 atoms' volume. So small a cell can't hold a shallow, hydrogen-like state. A state with no unpaired electron is spin-restricted. Each method has its own state of each charge, which is the lowest that it found, except that one with a spread carrier has to be 0.7 eV lower to count, and one with a carrier trapped elsewhere 0.5 eV. Charges that weren't tried can be lower, as the film itself can trap further carriers. A bond is any contact within 0.45 Å of the covalent radii's sum that no third atom bridges at over 80°. Formation energies have the Fermi level at the method's own valence edge, and exchange atoms with bcc Na. They leave out what the glass itself gained, where undoing the defect shows a gain. If the Na held all the change, its formal valence would be the charge. An atom's spin or share is that in its Voronoi cell.", "charges_tried": ["+1", "0"], "site": "1 of 6", "place_angstrom": [2.45, 1.22, 1.59], "the_host_cells_atoms_by_number_of_bonds_in_r2scan": {"O": {"2": 14, "3": 55, "4": 3}, "Ti": {"4": 1, "5": 11, "6": 22, "7": 2}}, "structure_before_relaxing_made_from_the_r2scan_host": {"lattice_angstrom": [[10.664, 0.099, 0.021], [0.099, 10.546, 0.112], [0.021, 0.118, 11.075]], "positions_angstrom": {"O1": [8.8, 3.4, 10.56], "O2": [9.72, 7.33, 10.16], "O3": [4.75, 6.49, 8.78], "O4": [3.1, 1.81, 10.62], "O5": [5.94, 9.86, 2.09], "O6": [5.13, 2.06, 8.07], "O7": [6.82, 10.5, 8.27], "O8": [3.29, 4.92, 2.75], "O9": [7.16, 10.32, 5.16], "O10": [10.29, 5.09, 1.02], "O11": [1.79, 2.48, 8.04], "O12": [2.86, 7.14, 7.31], "O13": [4.77, 0.85, 5.67], "O14": [10.26, 10.37, 5.11], "O15": [7.7, 7.9, 4.35], "O16": [4.46, 7.49, 2.28], "O17": [3.17, 9.18, 0.49], "O18": [6.52, 1.99, 11.0], "O19": [8.03, 10.03, 11.21], "O20": [10.56, 7.24, 7.83], "O21": [1.97, 7.42, 9.89], "O22": [2.68, 9.36, 2.98], "O23": [3.44, 0.05, 8.22], "O24": [3.84, 6.53, 4.94], "O25": [1.55, 10.35, 9.68], "O26": [4.18, 1.03, 3.21], "O27": [5.15, 9.0, 4.48], "O28": [8.65, 10.0, 3.05], "O29": [1.54, 6.83, 1.8], "O30": [9.84, 3.79, 7.91], "O31": [1.67, 1.27, 3.7], "O32": [7.6, 3.96, 4.65], "O33": [9.68, 2.14, 3.57], "O34": [9.09, 7.87, 1.73], "O35": [2.23, 4.7, 11.14], "O36": [9.08, 6.11, 3.54], "O37": [8.79, 5.57, 6.03], "O38": [9.51, 9.46, 8.94], "O39": [1.17, 9.17, 7.6], "O40": [0.3, 9.16, 2.86], "O41": [4.83, 3.27, 4.34], "O42": [8.1, 3.45, 1.87], "O43": [4.47, 4.78, 6.66], "O44": [0.3, 9.07, 0.34], "O45": [8.47, 1.62, 6.17], "O46": [6.2, 7.94, 11.08], "O47": [2.41, 3.32, 5.16], "O48": [3.74, 4.14, 9.2], "O49": [6.92, 1.63, 3.42], "O50": [5.19, 10.28, 10.47], "O51": [0.47, 2.68, 10.43], "O52": [5.61, 3.86, 1.54], "O53": [7.49, 5.64, 0.33], "O54": [6.21, 4.44, 9.73], "O55": [10.56, 7.53, 4.98], "O56": [2.18, 8.62, 5.2], "O57": [6.32, 6.72, 5.97], "O58": [9.71, 1.13, 1.04], "O59": [5.24, 8.75, 7.02], "O60": [1.5, 4.92, 8.7], "O61": [6.12, 5.5, 3.34], "O62": [4.41, 6.05, 11.19], "O63": [0.78, 4.79, 3.56], "O64": [0.85, 3.05, 1.94], "O65": [8.29, 8.88, 6.92], "O66": [8.31, 1.38, 9.09], "O67": [10.45, 3.67, 5.52], "O68": [1.2, 5.61, 6.14], "O69": [10.38, 1.09, 7.86], "O70": [7.39, 6.85, 8.74], "O71": [2.15, 0.57, 5.9], "O72": [7.06, 3.81, 7.34], "Ti73": [9.82, 2.92, 1.1], "Ti74": [3.1, 5.91, 9.79], "Ti75": [6.64, 3.42, 3.13], "Ti76": [5.33, 3.8, 8.12], "Ti77": [3.32, 10.65, 10.24], "Ti78": [4.73, 5.55, 1.94], "Ti79": [8.93, 7.76, 8.34], "Ti80": [7.44, 5.97, 4.61], "Ti81": [0.98, 4.05, 7.27], "Ti82": [3.41, 1.68, 4.71], "Ti83": [3.72, 8.1, 3.95], "Ti84": [9.38, 8.11, 3.58], "Ti85": [5.81, 10.7, 3.7], "Ti86": [1.64, 8.59, 1.57], "Ti87": [0.62, 2.85, 3.87], "Ti88": [0.65, 8.61, 9.5], "Ti89": [4.6, 6.89, 6.95], "Ti90": [1.29, 10.05, 4.34], "Ti91": [9.83, 2.5, 9.2], "Ti92": [6.24, 6.41, 10.04], "Ti93": [1.54, 0.41, 7.6], "Ti94": [1.39, 4.95, 1.73], "Ti95": [1.28, 7.54, 6.52], "Ti96": [9.12, 6.42, 0.58], "Ti97": [3.77, 4.58, 4.9], "Ti98": [5.05, 0.29, 7.38], "Ti99": [10.35, 5.62, 4.93], "Ti100": [9.4, 9.91, 1.3], "Ti101": [5.06, 8.83, 0.93], "Ti102": [8.68, 0.77, 4.37], "Ti103": [2.23, 3.2, 9.84], "Ti104": [8.46, 3.6, 6.33], "Ti105": [6.75, 8.65, 5.86], "Ti106": [7.0, 3.58, 0.18], "Ti107": [6.84, 0.49, 10.09], "Ti108": [8.76, 10.77, 7.73], "Na109": [2.45, 1.22, 1.59]}}, "gap_in_hse06_ev": 4.27, "gap_in_r2scan_ev": 3.01, "levels": [{"charges": "+1/0", "above_valence_edge_in_hse06_ev": 3.56, "below_conduction_edge_in_hse06_ev": 0.71, "above_valence_edge_in_r2scan_ev": 2.83, "notes_on_hse06": ["Here a carrier lies mainly on the film's atoms beyond the defect's first neighbours at charge 0, in a trap that the film has anyway or that the defect made."]}], "states_in_hse06": [{"charge": "+1", "unpaired_electrons": 0, "lowest_of_the_charges_tried_at_fermi_levels": "below 3.56 eV", "formation_energy_in_r2scan_ev": -5.07, "correction_included_in_hse06_ev": 0.16, "bonds_of_the_added_Na": "O at 2.26, O at 2.28, O at 2.33, O at 2.40 Å", "unpaired_electrons_tried_in_either_method": [0], "starts": {"HSE06": 2, "r²SCAN": 8}, "largest_force_ev_per_angstrom": 0.029, "relaxed_positions_of_atoms_that_moved_over_0.15_angstrom": {"O3": [4.7, 6.7, 9.01], "O5": [5.81, 10.0, 2.16], "O8": [3.2, 4.64, 2.34], "O11": [1.71, 2.33, 8.07], "O12": [3.08, 7.18, 6.94], "O24": [3.73, 6.26, 4.34], "O26": [4.1, 1.21, 3.31], "O30": [9.82, 3.64, 7.81], "O39": [1.26, 9.03, 7.62], "O41": [4.47, 3.42, 4.57], "O43": [4.55, 4.95, 6.86], "O47": [2.28, 3.28, 5.62], "O59": [5.35, 8.87, 7.11], "O60": [1.47, 4.72, 8.52], "O62": [4.47, 6.01, 11.37], "Ti73": [9.91, 2.9, 0.94], "Ti74": [3.2, 5.87, 10.08], "Ti75": [6.86, 3.48, 3.02], "Ti78": [4.68, 5.59, 2.19], "Ti81": [0.99, 3.85, 7.09], "Ti82": [3.36, 1.78, 4.87], "Ti85": [5.71, 10.81, 3.78], "Ti89": [4.78, 7.05, 7.23], "Ti92": [6.28, 6.52, 10.14], "Ti97": [3.55, 4.7, 5.32], "Ti103": [2.17, 3.26, 9.67], "Na109": [3.83, 2.5, 1.45]}}, {"charge": "0", "unpaired_electrons": 1, "carriers": "some trapped elsewhere in the film", "lowest_of_the_charges_tried_at_fermi_levels": "above 3.56 eV", "formation_energy_in_r2scan_ev": -2.25, "bonds_of_the_added_Na": "O at 2.25, O at 2.27, O at 2.33, O at 2.47 Å", "atoms_with_most_spin": [{"atom": "Ti74", "spin": 0.83, "from_the_added_atom_angstrom": 4.3, "bonds": "O at 1.94, O at 2.02, O at 2.03, O at 2.06, O at 2.08, O at 2.27 Å"}], "other_minima": [{"uncorrected_energy_over_this_in_hse06_ev": 0.1, "unpaired_electrons": 1}], "unpaired_electrons_tried_in_either_method": [1], "starts": {"HSE06": 3, "r²SCAN": 15}, "largest_force_ev_per_angstrom": 0.022, "relaxed_positions_of_atoms_that_moved_over_0.15_angstrom": {"O3": [4.77, 6.66, 8.9], "O5": [5.81, 9.97, 2.15], "O8": [3.25, 4.77, 2.4], "O11": [1.66, 2.36, 8.1], "O12": [2.97, 7.19, 7.15], "O20": [10.5, 7.18, 7.7], "O24": [3.72, 6.4, 4.64], "O26": [4.1, 1.19, 3.3], "O41": [4.44, 3.4, 4.54], "O42": [8.21, 3.46, 1.78], "O43": [4.5, 4.92, 6.84], "O47": [2.28, 3.27, 5.66], "O48": [3.84, 4.06, 9.29], "O60": [1.6, 4.79, 8.55], "O61": [6.26, 5.47, 3.26], "O62": [4.55, 5.96, 11.26], "Ti73": [9.94, 2.9, 0.92], "Ti75": [6.88, 3.47, 3.0], "Ti81": [1.02, 3.9, 7.13], "Ti82": [3.36, 1.78, 4.87], "Ti89": [4.71, 7.01, 7.15], "Ti91": [9.91, 2.41, 9.1], "Ti97": [3.52, 4.69, 5.3], "Na109": [3.75, 2.53, 1.51]}}]}